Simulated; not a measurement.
{"formula": "Eu2Mo3O12", "space_group": "C2/c", "property": "electric field gradients and quadrupole couplings", "method": {"name": "r²SCAN", "program": "dft", "known_error": "In our tests on 74 crystals, none a known magnet or with a U, 83 quadrupole couplings lay typically 10% from the measured ones, but small ones can be far off, and in four salts with nearly degenerate d orbitals Fe's Mössbauer splittings were mostly 1.6 to 3 times too large."}, "notes": ["The gradients are for atoms at rest. Vzz is the tensor's principal value of largest size. A coupling is the size of eQVzz/h, for the isotope's tabulated quadrupole moment Q (Stone, IAEA, INDC(NDS)-0833, 2021). A site's number counts its element's sites in the structure's order.", "Spin–orbit coupling is left out, which can move the gradients at and beside Eu. In our tests it moved some heavy elements' by next to nothing, and Bi's in Bi₂Se₃ by over half.", "The gradients are those of the magnetic state, whose order, uneven filling of the orbitals or slight distortion can give a site a gradient or an asymmetry that the structure's symmetry forbids. Where it makes a site's atoms differ, the largest is given. An NQR line leaves out the hyperfine field of that order, which would split it.", "The remaining notes are on the crystal's structure and ground state.", "r²SCAN puts Eu's filled 4f levels too high, which narrows the gap of a compound of divalent Eu or closes it, and its volume can be 5% too small. It also binds trivalent Eu too weakly, by about 0.6 eV for each Eu atom beyond its usual error, in our test against measurement.", "Beside the open 4f shell of trivalent Ce, Eu or Yb, the gap in r²SCAN usually opens at the 4f levels, and was 4 to 8 times too narrow in our tests on five oxides.", "r²SCAN can choose the wrong magnetic order, or give one to a crystal that really has none."], "caution": "The crystal's structure or ground state is in some doubt; see the notes after the results.", "structure": {"cell": {"a": 7.437, "b": 11.438, "c": 11.746, "beta": 108.61}, "sites": [["Eu", "8f", 0.1704, 0.1261, 0.0886], ["Mo", "4e", 0, 0.8762, 0.25], ["Mo", "8f", 0.1628, 0.3755, 0.5748], ["O", "8f", 0.0131, 0.0436, 0.8853], ["O", "8f", 0.0562, 0.291, 0.9545], ["O", "8f", 0.1243, 0.2032, 0.4013], ["O", "8f", 0.1471, 0.4741, 0.457], ["O", "8f", 0.2021, 0.45, 0.7119], ["O", "8f", 0.1993, 0.2136, 0.7807]], "relaxed_in": "r²SCAN", "starting_structure": "a measured one from the Crystallography Open Database"}, "values": {"sites": {"Eu": {"Vzz_1e21_V_per_m2": null}, "Mo1": {"Vzz_1e21_V_per_m2": -7.36, "asymmetry": 0.48, "isotope": "95Mo", "quadrupole_coupling_size_MHz": 3.92, "highest_NQR_line_MHz": 1.13}, "Mo2": {"Vzz_1e21_V_per_m2": 8.22, "asymmetry": 0.65, "isotope": "95Mo", "quadrupole_coupling_size_MHz": 4.37, "highest_NQR_line_MHz": 1.23}, "O1": {"Vzz_1e21_V_per_m2": 3.57, "asymmetry": 0.77, "Vzz_axis": "towards a neighbouring Mo", "isotope": "17O", "quadrupole_coupling_size_MHz": 2.21, "highest_NQR_line_MHz": 0.606}, "O2": {"Vzz_1e21_V_per_m2": 3.82, "asymmetry": 0.55, "Vzz_axis": "towards a neighbouring Mo", "isotope": "17O", "quadrupole_coupling_size_MHz": 2.36, "highest_NQR_line_MHz": 0.673}, "O3": {"Vzz_1e21_V_per_m2": 2.61, "asymmetry": 0.63, "Vzz_axis": "towards a neighbouring Mo", "isotope": "17O", "quadrupole_coupling_size_MHz": 1.61, "highest_NQR_line_MHz": 0.454}, "O4": {"Vzz_1e21_V_per_m2": 2.95, "asymmetry": 0.33, "Vzz_axis": "towards a neighbouring Mo", "isotope": "17O", "quadrupole_coupling_size_MHz": 1.83, "highest_NQR_line_MHz": 0.537}, "O5": {"Vzz_1e21_V_per_m2": 2.5, "asymmetry": 0.78, "Vzz_axis": "at 18° to its shortest bond (to Mo)", "isotope": "17O", "quadrupole_coupling_size_MHz": 1.55, "highest_NQR_line_MHz": 0.425}, "O6": {"Vzz_1e21_V_per_m2": 2.21, "asymmetry": 0.54, "Vzz_axis": "towards a neighbouring Mo", "isotope": "17O", "quadrupole_coupling_size_MHz": 1.37, "highest_NQR_line_MHz": 0.39}}}, "ground_state": {"method": "r²SCAN", "program": "dft", "energy_above_hull_meV_per_atom": 0, "magnetic_order": "ferromagnetic", "kind_of_order_is_decided_in_this_method": false}, "notes_on_the_results": {"notes": ["In 10²¹ V/m², Vzz comes out as −7.31 (asymmetry 0.17) at Eu. That isn't given as a value, since the f shell isn't half full, and this calculation can't be relied on for which of its orbitals are filled.", "By Löwdin's projections, O1's p orbital along the axis of Vzz holds 1.53 electrons, and the two across it 1.66 each on average; O2's p orbital along the axis of Vzz holds 1.54 electrons, and the two across it 1.67 each on average; O4's p orbital along the axis of Vzz holds 1.52 electrons, and the two across it 1.63 each on average. These counts move charge from anions to cations, so they compare only between sites with like neighbours, and to about 0.03 electron. In our tests an imbalance of under 0.2 electron followed the gradient poorly.", "The remaining notes are on the crystal's structure and ground state.", "Its Eu has a moment of about 6 μB, which marks it as trivalent, or nearly so. The real trivalent ion has no moment in its ground state, since its orbital moment, which is left out here, cancels its spin. r²SCAN also puts its one empty majority-spin 4f level at or just above the Fermi level, which closes any real gap or makes it far too narrow.", "The magnetic order is undecided, since the lowest states are too close to rank with confidence."]}, "run_times": {"this_property": ["r²SCAN single point with electric field gradients (34 atoms, 96 k-points, spin-polarised): 3.8 min on 16 vCPUs (AMD EPYC).", "r²SCAN single point (34 atoms, 96 k-points, spin-polarised): 3.3 min on 16 vCPUs (AMD EPYC).", "Together these used 1.9 vCPU-hours."]}}